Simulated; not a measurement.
{"formula": "ScGaO3", "space_group": "P6_3cm", "property": "surface energy and band edges", "of": {"face": "(1 1 -2 0)", "termination": "Ga3O5, with O at 0.18 Å beneath it as cut"}, "method": {"name": "r²SCAN on a slab, with HSE06 for the band edges that are marked so", "program": "dft", "known_error": "In our tests on ten faces, ionisation energies were on average 0.4 eV off in HSE06 and 0.8 in r²SCAN, and up to 1.1 and 1.7 too low (MgO), and seven faces' affinities 0.3 and 0.4 eV off on average, and up to 0.9 and 1.2; the surface energy is untested."}, "notes": ["The band edges are the crystal's own, and leave out the face's states in the gap.", "The cut breaks 10.5 Sc–O (2.13 to 2.19 Å) and 5.3 Ga–O (1.92 to 1.93 Å) bonds per nm², for the two new faces together.", "The slab is bare and stoichiometric. A learned potential (PET-OMat) chose its cut and starting positions, from which r²SCAN relaxed it, with its middle held. A reconstruction may have been missed.", "The remaining notes are on the crystal's structure and ground state.", "The gap in r²SCAN is typically 20 to 30% too narrow, by our tests."], "values": {"surface_energy_J_per_m2": 1.14, "ionisation_energy_eV": 6.79, "electron_affinity_eV": 2.86, "ionisation_energy_hse06_eV": 7.44, "electron_affinity_hse06_eV": 2.45, "gap_at_face_eV": 3.75, "filled_surface_states_above_valence_top_eV": 0.18, "tensile_surface_stress_averaged_over_directions_N_per_m": 2.1, "outer_atoms_move_out_from_slab_middle_A": {"O": {"least": -0.04, "greatest": 0.07}, "Ga": -0.18}}, "structure": {"cell": {"a": 5.719, "c": 11.507}, "sites": [["Sc", "2a", 0, 0, 0], ["Sc", "4b", "1/3", "2/3", 0.0386], ["Ga", "6c", 0.3339, 0, 0.2731], ["O", "2a", 0, 0, 0.2988], ["O", "4b", "1/3", "2/3", 0.2519], ["O", "6c", 0.306, 0, 0.106], ["O", "6c", 0.3611, 0, 0.438]], "relaxed_in": "r²SCAN", "starting_structure": "a calculated one from the Materials Project", "slab": {"atoms": 180, "thickness_A": 17.2, "surface_cell": {"a": 9.91, "b": 11.51, "gamma": 90.0}}}, "ground_state": {"method": "r²SCAN", "program": "dft", "energy_above_hull_meV_per_atom": 0, "magnetic_order": "none"}, "run_times": {"this_property": ["The learned potential PET-OMat, first guess at the structure, which DFT may not use (30 atoms): 16 s on 4 vCPUs (AMD EPYC).", "The learned potential PET-OMat, screening and relaxations of candidate slabs, 5 runs: from 8 s (at most 128 atoms) to 5.7 min (at most 200 atoms, 4 faces) on 16 vCPUs (AMD EPYC), summing to 18 min.", "r²SCAN relaxation in a fixed cell, 3 runs (4 k-points, cell with vacuum): from 94 s (120 atoms, 5 steps) to 3.0 min (180 atoms, 5 steps) on 16 vCPUs, summing to 6.3 min.", "r²SCAN relaxation in a fixed cell (90 atoms, 6 k-points, cell with vacuum, 6 steps): 2.0 min on 4 vCPUs (AMD EPYC 9R45).", "r²SCAN single point (120 atoms, 6 k-points, cell with vacuum): 5 s on one H100 GPU.", "r²SCAN single point, 3 runs: from 23 s (30 atoms, 54 k-points) to 1.8 min (90 atoms, 8 k-points, cell with vacuum) on 4 vCPUs, summing to 2.8 min.", "r²SCAN single point, 4 runs: from 12 s (30 atoms, 52 k-points) to 3.8 min (270 atoms, 4 k-points, cell with vacuum) on 16 vCPUs, summing to 8.5 min.", "r²SCAN single point with band energies, 3 runs (cell with vacuum): from 3.6 min (150 atoms, 8 k-points, bands at 18 k-points) to 13 min (270 atoms, 4 k-points, bands at 14 k-points) on 16 vCPUs (AMD EPYC), summing to 21 min.", "HSE06 single point with band energies (30 atoms, 32 k-points, bands at 1 k-point): 74 s on 16 vCPUs (AMD EPYC).", "r²SCAN single point with band energies (30 atoms, 32 k-points, bands at 1 k-point): 9 s on 4 vCPUs (AMD EPYC).", "r²SCAN single point, 5 runs (cell with vacuum): from 26 s (90 atoms, 6 k-points) to 3.0 min (270 atoms, 4 k-points) on 16 vCPUs (AMD EPYC), summing to 6.5 min.", "HSE06 single point, 3 runs (cell with vacuum): from 4.1 min (90 atoms, 6 k-points) to 6.4 min (180 atoms, 2 k-points) on 16 vCPUs (AMD EPYC), summing to 16 min.", "r²SCAN relaxation in a fixed cell, 2 runs (cell with vacuum): 70 s (150 atoms, 6 k-points, 4 steps) and 5.9 min (270 atoms, 4 k-points, 6 steps) on 16 vCPUs (AMD EPYC).", "Together these used 23 vCPU-hours and 5 s of an H100.", "These runs were for 3 cuts of its faces together."]}}